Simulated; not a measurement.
{"fragment": "NO", "formula": "NO", "face": "hexagonal MoSi₂(10-11)", "about": "Part of a network of reactions for the thermal atomic layer deposition of MoSi2 on itself. The slab was cut from the crystal at rev-vdW-DF2's lattice (a = 4.612, c = 6.600 Å), and is 6.8 Å thick, with its lowest 45% of atoms held and Si outermost. In rev-vdW-DF2 it had the lowest surface energy, by only 0.7%, of 24 endings of 6 low-index faces that aren't polar, each in its smallest cell, at chemical potentials midway between those of the film's equilibria with its two neighbouring solids. In rev-vdW-DF2's tests of this slab with Cl, CO and an adatom, a finer k-mesh than the energies' moved an energy of adsorption by up to 0.02 eV (1.5%), a wider cell (where the site was the same) by 0.02 eV (1.3%), and more held layers by 0.03 eV (2.0%), where the percentages are of those energies' mean size. The solid MoSi2 of a cycle's reactions is the usual form, against which this one's static energy is +0.028 eV an atom in rev-vdW-DF2. The film is taken to be this form of the crystal, though it may grow in another, or be amorphous.", "method": "Plane-wave PAW DFT. rev-vdW-DF2 made the structures and vibrations, from starts that learned potentials proposed, and r²SCAN+rVV10, optB88-vdW and RPBE are single points on those structures. optB88-vdW is close kin to rev-vdW-DF2, so their agreement shows little, and RPBE has no dispersion, so it binds large fragments too weakly. A star marks what is adsorbed. Each fragment is alone in its cell on a clean face, where a film that grows is crowded and rough. Energies are electronic, with no zero-point energy unless they say so. The slab is Mo18Si42, with its lowest 27 atoms held, in a cell of 1.07 nm² by 20 Å, with a dipole correction. Its k-mesh is 2×2 shifted for structures and 3×3 for energies, which are extrapolated from a Gaussian smearing of 0.2 eV. Each energy had a search for lower electronic states. rev-vdW-DF2's also tested for a magnet, and the other methods have spin only where it found one. Free molecules and solids were relaxed in rev-vdW-DF2 too, in cells and meshes of their own, and each method has one cutoff for them and the slab. Atoms count as bonded within 1.22 times the sum of their covalent radii plus 0.1 Å, and hollows of different stacking aren't told apart. Wavenumbers are with the slab held still, so by the reduced mass the stretch of a bond to one of its atoms is too low, by up to about half where that atom is much the lighter.", "search": "The learned potential PET-MAD relaxed 40 starts, which were made by docking it at random sites. It then tried 16 changes to the lowest. Another learned potential relaxed 48 more starts. DFT relaxed 5 of the proposed structures.", "known_errors": ["Against 9 binding energies of H, O and small molecules on Ru, Rh and Ir, derived from measurements, the mean absolute error was 0.33 eV (29% of the mean size) in rev-vdW-DF2, 0.49 (43%) in r²SCAN+rVV10, 0.33 (29%) in optB88-vdW and 0.29 (25%) in RPBE. In rev-vdW-DF2, all of them were too strong. RPBE's error is mostly that of NH₃ and two alkanes, which it binds too weakly or not at all. In rev-vdW-DF2, 7 differences between them of over 0.2 eV (0.61 on average) were 25% off, and 100% had the right sign. So rev-vdW-DF2 missed our pass mark (0.2 eV and 25%, with differences under 50% off and 85% right in sign). Trends between faces are barely tested. No measured case had a halogen, a precursor or a large ligand, or was on Mo or a compound.", "A random 75 early fragments were searched again, about three times as hard and from another seed. In rev-vdW-DF2 that found a state over 0.1 eV lower (3% of a mean formation energy) in 6 of them, by at most 0.8 eV. The larger ones among them had had about 50 to 65 starts on PET-MAD, where later ones have 112."], "first_starts_that_became_something_else_on_PET-MAD": {"N* + O*": 5}, "adsorption_energy_eV": {"reaction": "NO(g) → NO*", "unpaired_electrons_in_the_gas": 1, "rev-vdW-DF2": -2.49, "r²SCAN+rVV10": -2.62, "optB88-vdW": -2.54, "RPBE": -1.57, "range": "1.05 eV, 46% of their mean size (0.13 eV without RPBE)", "signs": "agree"}, "formation_energy_eV": {"reaction": "NH3(g) + H2O(g) → NO* + 2.5 H2(g)", "rev-vdW-DF2": 1.72, "r²SCAN+rVV10": 1.84, "optB88-vdW": 1.55, "RPBE": 2.53, "range": "0.98 eV, 51% of their mean size (0.29 eV without RPBE)", "signs": "agree"}, "desorption": {"about": "Whole, by detailed balance with an ideal gas, assuming that every collision sticks with no barrier, on 15 sites a nm². It may react sooner. The adsorbate's atoms vibrate harmonically on a rigid slab, with imaginary modes and those under 50 cm⁻¹ raised to that, which understates the entropy of what is loosely bound.", "°C": [200, 300, 400], "rev-vdW-DF2_zero_point_change_on_adsorbing_eV": 0.06, "free_energy_of_adsorption_at_10_Pa_eV": {"rev-vdW-DF2": [-1.21, -0.94, -0.68], "r²SCAN+rVV10": [-1.34, -1.07, -0.81], "optB88-vdW": [-1.26, -0.99, -0.73], "RPBE": [-0.28, -0.02, 0.24]}, "log10_rate_constant_per_s": {"rev-vdW-DF2": [-8.7, -4.2, -1.0], "r²SCAN+rVV10": [-10.1, -5.3, -2.0], "optB88-vdW": [-9.2, -4.6, -1.4], "RPBE": [1.2, 4.0, 5.9], "range": [11.3, 9.3, 7.9], "range_without_RPBE": [1.4, 1.1, 1.0]}}, "in_rev-vdW-DF2": {"bonded": "N to 2 Si; O to 1 Mo and 1 Si", "bonds_to_the_slab_Å": {"N1–Si(s)": [1.82, 1.83], "O2–Si(s)": [1.74], "O2–Mo(s)": [2.37]}, "own_bonds_Å": {"N1–O2": 1.54}, "bader_charge_e": -2.27, "bader_charges_e": {"N1": -1.27, "O2": -1.0}, "work_function_eV": {"clean": 5.07, "with_it": 5.18}, "d_band_centre_of_the_bonded_atoms_when_clean_eV": -0.28, "largest_move_of_a_slab_atom_Å": 0.22, "wavenumbers_cm-1": "264 355 430 521 595 627", "poses_and_their_eV_above_it_on_the_structures_mesh": [["N to 2 Si; O to 1 Mo and 1 Si", 0.0], ["N to 1 Mo and 2 Si; O to 1 Si", 0.05], ["N to 1 Mo and 1 Si; O to 1 Mo and 1 Si", 0.06]], "structure_Å": "N1 0.00 0.00 0.47; O2 -0.79 1.31 0.31; Si(s) 1.07 -0.12 -0.99; Si(s) -0.99 -1.49 0.07; Mo(s) 0.11 2.24 -1.67; Si(s) -2.24 0.92 -0.57"}, "doubts": ["Some of these results are doubtful; see the notes after them."], "notes_on_the_results": {"doubts": ["In DFT 1 of its 5 starts didn't stay whole, and the lowest of those became N* + O*, so this minimum may be a high and short-lived one, whose energy is no guide to how strongly the face binds it."]}, "run_times": ["a search for a fragment's poses with the learned potential PET-MAD (62 atoms): 141 s on 16 vCPUs (AMD EPYC).", "relaxations with a learned potential, and not DFT (62 atoms): 7 s on one shared H100.", "rev-vdW-DF2 relaxation of a slab, 6 runs (60 to 62 atoms): 35 to 339 s each on 16 vCPUs (AMD EPYC, Intel Xeon).", "rev-vdW-DF2 single point on a slab, with a search for lower electronic states, 4 runs (60 to 62 atoms): 14 to 332 s each on 16 vCPUs (AMD EPYC, Intel Xeon).", "r²SCAN+rVV10 single point on a slab, with a search for lower electronic states, 2 runs (60 to 62 atoms): 49 to 54 s each on 16 vCPUs (AMD EPYC).", "optB88-vdW single point on a slab, with a search for lower electronic states, 2 runs (60 to 62 atoms): 58 to 62 s each on 16 vCPUs (Intel Xeon).", "RPBE single point on a slab, with a search for lower electronic states, 2 runs (60 to 62 atoms): 12 to 62 s each on 16 vCPUs (AMD EPYC, Intel Xeon).", "rev-vdW-DF2 force constants of an adsorbate by finite differences in the DFT code (62 atoms): 66 s on 16 vCPUs (AMD EPYC)."]}